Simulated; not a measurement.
{"formula": "Sm2CuO4", "space_group": "I4/mmm", "property": "effective masses", "method": {"name": "r²SCAN without spin–orbit coupling or phonons, as the bare bands' conductivity masses, averaged over each edge's carriers at 300 K", "program": "Our DFT code and BoltzTraP2 26.3.1", "known_error": "We have no test on magnets, whose masses depend strongly on the functional."}, "notes": ["A carrier's mass is the harmonic mean over directions.", "The distance to the next band is the least at one k-point, among the states within 0.1 eV of the edge.", "Real 4f levels, which are left out, can lie within the gap, and then take the place of a band edge.", "The moments are held in their order, which a real crystal may have lost at 300 K. Another order, even of nearly the same energy, can halve or double a heavy mass.", "Values are capped at 50 mₑ. A heavier mass is only rough, and the interpolation's noise can make it far too light.", "The remaining notes are on the crystal's structure and ground state.", "Sm is calculated as trivalent, with its 4f electrons held in the core, so their moment and levels are left out. Its PAW file is pslibrary's, regenerated with an added f projector that was set by agreement with VASP.", "r²SCAN can choose the wrong magnetic order, or give one to a crystal that really has none."], "caution": "Some of these results are doubtful; see the notes after them.", "structure": {"cell": {"a": 3.906, "c": 12.004}, "sites": [["Sm", "4e", 0, 0, 0.3504], ["Cu", "2a", 0, 0, 0], ["O", "4c", 0, 0.5, 0], ["O", "4d", 0, 0.5, 0.25]], "relaxed_in": "r²SCAN", "starting_structure": "a calculated one from the Materials Project"}, "values": {"electron_mass_mₑ": 0.83, "electron_masses_by_direction_mₑ": {"in the ab plane": 0.56, "along c": "over 50"}, "electron_density_of_states_mass_mₑ": 2.5, "effective_density_of_conduction_states_at_300_K_per_cm3": 9.7e+19, "distance_to_the_next_conduction_band_of_its_spin_eV": 4.48, "hole_mass_mₑ": 0.5, "hole_masses_by_direction_mₑ": {"in the ab plane": 0.33, "along c": "over 50"}, "hole_density_of_states_mass_mₑ": 2.7, "effective_density_of_valence_states_at_300_K_per_cm3": 1.1e+20, "distance_to_the_next_valence_band_of_its_spin_eV": 0.48}, "ground_state": {"method": "r²SCAN", "program": "our DFT code", "energy_above_hull_meV_per_atom": 0, "magnetic_order_without_4f_moments": "antiferromagnetic"}, "notes_on_the_results": {"notes": ["Electrons: 0.56 mₑ in the ab plane and 1800 along c, with a harmonic mean of 0.83. Their density-of-states mass, with all bands and valleys, is 2.46 mₑ. At the edge's own wavevector, the next band of its spin lies 4.71 eV higher. Among the states within 0.1 eV of the edge, that vertical distance falls to about 4.48 eV.", "Holes: 0.33 mₑ in the ab plane and 720 along c, with a harmonic mean of 0.50. Their density-of-states mass, with all bands and valleys, is 2.66 mₑ. At the edge's own wavevector, the next band of its spin lies 0.58 eV lower. Among the states within 0.1 eV of the edge, that vertical distance falls to about 0.48 eV.", "The gap of these bands, 0.29 eV, is well under HSE06's, 2.44, but HSE06 can overstate the gaps of such compounds, so either may be the nearer.", "The magnetic cell is twice as large as the crystal's primitive cell. That folds the bands, so the next band can be the same one, brought from another wavevector.", "The remaining notes are on the crystal's structure and ground state.", "Without a U, the gap in r²SCAN of a compound with moments on an open d shell can be several times too narrow."]}, "run_times": {"this_property": ["Our DFT code, r²SCAN single point with band energies, 7 runs (14 atoms, 200 k-points, spin-polarised): from 10 s (bands at 2 k-points) to 27 s (bands at 320 k-points) on 16 vCPUs (AMD EPYC), summing to 2.1 min.", "BoltzTraP2, band interpolation and Boltzmann transport (14 atoms, 4 bands, 762 irreducible k-points): 34 s on 4 vCPUs (AMD EPYC).", "Together these used 36 vCPU-minutes."]}}